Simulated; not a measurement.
{"formula": "Lu2Si2O7", "space_group": "C2/m", "property": "Seebeck coefficient against doping and temperature", "of": {"carriers": "electrons"}, "method": {"name": "Boltzmann equation at a constant relaxation time, on r²SCAN's bands with spin–orbit coupling", "program": "The DFT code and BoltzTraP2 26.3.1", "known_error": "In our only tests with gaps over 1 eV in r²SCAN, on three oxides and TiCoSb, whose gaps reach 2.2 eV, it fell short of all 14 measured coefficients, typically by a third."}, "notes": ["BoltzTraP2 interpolated the bands from 187 k-points that symmetry leaves distinct, and misses further points near the edges by about 1 meV.", "Each mass is that of one parabolic band with as many electrons and the same conductivity or Seebeck coefficient.", "The values without an axis are for grains of all orientations side by side. In so low a symmetry the axes are the conductivity's principal ones, which are found anew at each doping and temperature.", "While one sign of carrier conducts, the coefficient depends on how the relaxation time changes with energy, and not on its length. The second set of values has scattering in proportion to the density of states, which in doped crystals missed measurements by more, nearly always falling short, and sometimes had the wrong sign.", "The highest power factor is sought among the dopings of 10¹⁷ to 10²¹ per cm³ that give the coefficient the carriers' own sign, and leave the Fermi level within 0.5 eV of the gap.", "Doping only moves the Fermi level in the static crystal's bands, which is crude at 10²¹ per cm³. Phonon drag and polarons are left out, and whether the crystal can be so doped or so heated isn't calculated.", "The remaining notes are on the crystal's structure and ground state.", "The gap in r²SCAN is typically 20 to 30% too narrow, by our tests."], "caution": "Some of these results are doubtful; see the notes after them.", "values": {"net_doping_per_cm3": [1e+18, 1e+19, 1e+20, 1e+21], "seebeck_coefficient_microvolt_per_K": {"300 K": [-400, -210, -67, null], "600 K": [-491, -295, -122, null], "900 K": [-544, -348, -164, null]}, "seebeck_coefficient_with_scattering_by_density_of_states_microvolt_per_K": {"300 K": [-351, -167, -42, null], "600 K": [-441, -248, -84, null], "900 K": [-493, -297, -119, null]}, "seebeck_coefficient_by_axis_microvolt_per_K": {"best conducting": {"300 K": [-400, -210, -67, null], "600 K": [-490, -295, -122, null], "900 K": [-544, -347, -164, null]}, "second": {"300 K": [-401, -211, -68, null], "600 K": [-492, -296, -123, null], "900 K": [-546, -349, -166, null]}, "third": {"300 K": [-400, -210, -67, null], "600 K": [-490, -294, -121, null], "900 K": [-543, -346, -162, null]}}, "conductivity_over_relaxation_time_1e18_per_ohm_m_s": {"300 K": [0.057, 0.57, 5.4, null], "600 K": [0.055, 0.55, 5.3, null], "900 K": [0.053, 0.53, 5.2, null]}, "conductivity_over_relaxation_time_by_axis_1e18_per_ohm_m_s": {"best conducting": {"300 K": [0.06, 0.6, 5.7, null], "600 K": [0.058, 0.58, 5.6, null], "900 K": [0.056, 0.56, 5.4, null]}, "second": {"300 K": [0.056, 0.56, 5.4, null], "600 K": [0.055, 0.55, 5.3, null], "900 K": [0.053, 0.53, 5.2, null]}, "third": {"300 K": [0.055, 0.54, 5.2, null], "600 K": [0.053, 0.52, 5.0, null], "900 K": [0.051, 0.51, 4.9, null]}}, "fermi_level_above_the_conduction_band_bottom_eV": {"300 K": [-0.05, 0.02, 0.15, null], "600 K": [-0.17, -0.04, 0.14, null], "900 K": [-0.3, -0.11, 0.11, null]}, "conductivity_mass_in_electron_masses": {"300 K": [0.49, 0.5, 0.52, null], "600 K": [0.51, 0.51, 0.53, null], "900 K": [0.53, 0.53, 0.55, null]}, "seebeck_mass_in_electron_masses": {"300 K": [0.48, 0.49, 0.49, null], "600 K": [0.49, 0.49, 0.5, null], "900 K": [0.49, 0.5, 0.5, null]}, "highest_power_factor_over_relaxation_time_1e10_W_per_m_K2_s": {"300 K": 2.9, "600 K": 7.9, "900 K": 14}, "doping_at_that_power_factor_per_cm3": {"300 K": 3e+19, "600 K": 8e+19, "900 K": 1e+20}, "seebeck_coefficient_at_that_power_factor_microvolt_per_K": {"300 K": -130, "600 K": -134, "900 K": -138}, "gap_of_these_bands_eV": 5.23}, "structure": {"cell": {"a": 6.758, "b": 8.83, "c": 4.727, "beta": 102.08}, "sites": [["Lu", "4g", 0, 0.3075, 0], ["Si", "4i", 0.22, 0, 0.4114], ["O", "2c", 0, 0, 0.5], ["O", "4i", 0.3846, 0, 0.7154], ["O", "8j", 0.2362, 0.1516, 0.2197]], "relaxed_in": "r²SCAN", "starting_structure": "a measured one from the Crystallography Open Database"}, "ground_state": {"method": "r²SCAN", "program": "dft", "energy_above_hull_meV_per_atom": 0, "magnetic_order": "none"}, "notes_on_the_results": {"notes": ["The bands have a gap of 5.23 eV, against a gap of 5.31 eV without spin–orbit coupling.", "Within 0.3 eV of their bottom, the conduction bands have minima at Γ (one valley).", "A null Seebeck coefficient at one doping is where the Fermi level would lie over 0.5 eV beyond the gap, which wasn't calculated."]}, "run_times": {"this_property": ["r²SCAN+SOC single point with band energies, 3 runs (11 atoms, 75 k-points): from 15 s (bands at 40 k-points) to 23 s (bands at 89 k-points) on 16 vCPUs (AMD EPYC), summing to 60 s.", "BoltzTraP2, band interpolation and Boltzmann transport (11 atoms, 14 bands, 187 irreducible k-points): 9 s on 4 vCPUs (Intel Xeon).", "BoltzTraP2, band interpolation and search for valleys (11 atoms, 14 bands, 187 irreducible k-points): 5 s on 4 vCPUs (Intel Xeon).", "Together these used 17 vCPU-minutes."]}}